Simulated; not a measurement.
{"formula": "MnPtCu4", "space_group": "C2/m", "property": "plasma frequency and Fermi velocity", "method": {"name": "r²SCAN", "program": "The DFT code and BoltzTraP2 26.3.1", "known_error": "In our tests on 28 metals, its plasma frequencies missed the measured ones by 13% in the median and were mostly too high, most of all in the magnets Fe and FeSn, at 1.7 and 2.6 times the measured."}, "notes": ["BoltzTraP2 interpolated the bands from 2881 irreducible k-points. The sums over the Fermi surface are at 300 K, without spin–orbit coupling. The plasma frequency is Drude's, unscreened. All electrons are taken to have one mean free path λ, which isn't calculated. Correlations that make electrons heavier are left out.", "These are the figures of the magnetic order that is given, and can change much with that order.", "The remaining notes are on the crystal's structure and ground state.", "r²SCAN can give a metal moments that are too large, or that the real one lacks, and can choose the wrong order."], "caution": "The crystal's structure or ground state is in some doubt; see the notes after the results.", "structure": {"cell": {"a": 8.329, "b": 3.696, "c": 5.228, "beta": 108.52}, "sites": [["Mn", "2a", 0, 0, 0], ["Pt", "2c", 0, 0, 0.5], ["Cu", "4i", 0.3303, 0, 0.1645], ["Cu", "4i", 0.3304, 0, 0.6681]], "relaxed_in": "r²SCAN", "starting_structure": "a calculated one from the Alexandria database"}, "values": {"plasma_frequency_eV": 5.25, "rms_fermi_velocity_1e5_m_per_s": 6.32, "resistivity_times_mean_free_path_1e-16_ohm_m2": 11.8, "lowest_plasma_frequency_eV": 4.38, "highest_plasma_frequency_eV": 6.08, "resistivity_times_mean_free_path_along_best_axis_1e-16_ohm_m2": 9.04, "resistivity_times_mean_free_path_along_worst_axis_1e-16_ohm_m2": 16.4}, "ground_state": {"method": "r²SCAN", "program": "dft", "energy_above_hull_meV_per_atom": 95, "magnetic_order": "antiferromagnetic", "kind_of_order_is_decided_in_this_method": false}, "notes_on_the_results": {"notes": ["The plasma frequency is 6.08 eV at 4° from a, 5.14 along b and 4.38 at 4° from the normal to the ab plane, with a root mean square of 5.25. On their own k-mesh, these sums have 0.34 states per eV and atom at the Fermi level.", "The resistivity times λ is 9.04 × 10⁻¹⁶ Ω m² along a, 12.2 along b and 16.4 normal to the ab plane, with a harmonic mean of 11.8.", "The remaining notes are on the crystal's structure and ground state.", "The magnetic order is undecided, since the lowest states are too close to rank with confidence."]}, "run_times": {"this_property": ["r²SCAN single point with band energies, 17 runs (12 atoms, 735 k-points, spin-polarised): from 38 s to 78 s (both of those: bands at 320 k-points) on 16 vCPUs (AMD EPYC), summing to 16 min.", "BoltzTraP2, band interpolation and Boltzmann transport, 4 runs (12 atoms): from 9 s (12 bands, 148 irreducible k-points) to 57 s (14 bands, 2,881 irreducible k-points) on 4 vCPUs (AMD EPYC), summing to 91 s.", "Together these used 4.4 vCPU-hours."]}}